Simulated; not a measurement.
{"formula": "TlAlBr4", "space_group": "P2/c", "property": "effective masses", "method": {"name": "r²SCAN+rVV10 without spin–orbit coupling or phonons, as the bare bands' conductivity masses, averaged over each edge's carriers at 300 K", "program": "The DFT code and BoltzTraP2 26.3.1"}, "notes": ["A carrier's mass is the harmonic mean over directions.", "The distance to the next band is the least at one k-point, among the states within 0.1 eV of the edge.", "Spin–orbit coupling on its heavy atoms can change the masses markedly.", "Coordinates of k are in the reciprocal axes of the conventional cell.", "The remaining notes are on the crystal's structure and ground state.", "Without spin–orbit coupling, the gap in r²SCAN+rVV10 of a halide of Tl or Pb is typically about 10% too narrow.", "With spin–orbit coupling a gap in r²SCAN+rVV10 is usually too narrow, so it needn't be nearer the real one than the gap without."], "caution": "Some of these results are doubtful; see the notes after them.", "structure": {"cell": {"a": 8.583, "b": 7.377, "c": 13.104, "beta": 106.31}, "sites": [["Tl", "2e", 0, 0.1061, 0.25], ["Tl", "2f", 0.5, 0.6372, 0.25], ["Al", "4g", 0.2885, 0.2162, 0.0468], ["Br", "4g", 0.1545, 0.4264, 0.123], ["Br", "4g", 0.2019, 0.2554, 0.864], ["Br", "4g", 0.2168, 0.0704, 0.5892], ["Br", "4g", 0.436, 0.2654, 0.3933]], "relaxed_in": "r²SCAN+rVV10", "starting_structure": "a calculated one from the Materials Project"}, "values": {"electron_mass_mₑ": 1.1, "electron_masses_by_direction_mₑ": {"at 7° from c": 5.3, "across that direction": 0.79}, "electron_density_of_states_mass_mₑ": 2.1, "effective_density_of_conduction_states_at_300_K_per_cm3": 7.5e+19, "conduction_bottom_at": "Γ", "distance_to_the_next_conduction_band_eV": 0.0, "hole_mass_mₑ": 3.6, "hole_masses_by_direction_mₑ": {"at 18° from [101]": 2.0, "along b": 4.0, "at 6° from [10−1]": 13}, "hole_density_of_states_mass_mₑ": 3.7, "effective_density_of_valence_states_at_300_K_per_cm3": 1.8e+20, "valence_top_at": "Γ", "distance_to_the_next_valence_band_eV": 0.0}, "ground_state": {"method": "r²SCAN+rVV10", "program": "dft", "energy_above_hull_meV_per_atom": 0, "magnetic_order": "none"}, "notes_on_the_results": {"notes": ["With spin–orbit coupling the conduction bottom is at a point near k = (0.08, 0, 0.33), so the electrons' masses may differ from these."], "on_the_method": {"known_error": "We have no test on bands as narrow as its holes', whose masses depend strongly on the functional, and whose real carriers often hop as small polarons."}}, "run_times": {"this_property": ["r²SCAN+rVV10 single point with band energies, 6 runs (24 atoms, 12 k-points): from 15 s (bands at 26 k-points) to 59 s (bands at 320 k-points) on 16 vCPUs (AMD EPYC), summing to 3.5 min.", "r²SCAN+rVV10 single point with band energies (24 atoms, 12 k-points, bands at 1 k-point): 10 s on 4 vCPUs (AMD EPYC).", "BoltzTraP2, band interpolation and Boltzmann transport (24 atoms, 11 bands, 530 irreducible k-points): 15 s on 4 vCPUs (AMD EPYC).", "Together these used 58 vCPU-minutes."]}}